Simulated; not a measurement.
{"series": "The residual resistivity of IrAl (CsCl type) with W on sites of Ir", "what_changes": "their number", "about": "These values are gathered from the members' own records, and the series may have further members that aren't given here. A pair of members is compared in the methods that have both. The methods disagree on it if two put it in opposite orders, each by more than any stated margin, and it's otherwise too close to tell if one is within that margin. Signs are counted likewise. A percentage is null where the mean size is within the margin. Agreement between methods doesn't show that they're right.", "quantities": [{"quantity": "the residual resistivity, in µΩ·cm", "methods_and_checks": ["The Kubo–Greenwood formula on plane-wave DFT in VASP, with our own extrapolation from an added scattering rate η to none, in three random supercells of about 200 sites, with their atoms at rest after relaxations by a learned potential and then PBEsol. The cells' scatter leaves a value unsure by several per cent or more, in all the methods alike, so close members' order is unsure. We didn't calculate whether a crystal would hold so much disorder. We compared about 680 of our results with about 3 defects for each 100 sites, in PBEsol, with the dilute limit by another method and program, which they needn't match exactly. In hosts with ample carriers, about 530 defects with no spin gave a median of 0.99 times that limit, with four fifths between 0.78 and 1.22 times, and all between 0.3 and 2.5. Another 70 weak scatterers, whose limit is under 5 µΩ·cm, gave 0.8 to 2.3 times, and 34 that were run with spin 0.2 to 1.9. In semimetals and other hosts with few carriers, 46 gave 0.1 to 3.3 times. That leaves out the cases that we call unresolved and ten whose guests lay in another place, and no larger amount was compared. The functionals share these errors, so their spread is no bound on them. This method narrowly passed its lab check on crystals. r²SCAN (or PBEsol, for three with moments) was off by a factor of 1.32 on average, where our limit for passing is 1.35, against the measured residual resistivities of 21 crystals with 2 to 26% of vacancies or solutes. It gave 0.6 to 1.3 times the measured value, but 3.5 times for one nitride whose perfect crystal is unstable. It put in the right order all ten pairs that differ only in amount, and whose measured values differ by over 20%. None had interstitials or exchanged atoms, and none was of NiAl, TiN, Ru, Mo, Rh or Ir."], "members": [{"member": "2.8 for each 100 of all its sites, which is 6% of its Ir sites", "note": "In r²SCAN, PBEsol and LDA a higher range of η moves the value by over 20%. Spin–orbit coupling, which these values lack, raised the resistivity of a lone defect of their sort by 17% in our other runs.", "r²SCAN": 39.8, "PBEsol": 42.7, "LDA": 41.6}, {"member": "6.1 for each 100 of all its sites, which is 12% of its Ir sites", "note": "Spin–orbit coupling, which these values lack, raised the resistivity of a lone defect of their sort by 17% in our other runs.", "r²SCAN": 79.7, "PBEsol": 82.4, "LDA": 81.7}], "agreement": {"margin": 2.0, "all methods": {"on_each_member's_sign": {"agree": 2, "disagree": 0}, "on_each_pair's_order": {"agree": 1, "disagree": 0}}, "PBEsol against r²SCAN": {"on_each_member's_sign": {"agree": 2, "disagree": 0}, "on_each_pair's_order": {"agree": 1, "disagree": 0}, "mean_difference": 2.8, "mean_absolute_difference_as_percent_of_the_mean_size": 4.7, "mean_absolute_difference_in_changes_between_members_as_percent_of_their_mean_size": 0.5}, "LDA against r²SCAN": {"on_each_member's_sign": {"agree": 2, "disagree": 0}, "on_each_pair's_order": {"agree": 1, "disagree": 0}, "mean_difference": 1.9, "mean_absolute_difference_as_percent_of_the_mean_size": 3.2, "mean_absolute_difference_in_changes_between_members_as_percent_of_their_mean_size": 0.5}}}]}